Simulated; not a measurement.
{"title": "H₂O replacing NH₂ on (*O)₃Si(NH₂), on α-cristobalite SiO₂(101) with 4.9 single silanols per nm²", "sort": "exchange of an end group", "process": "chemical etching, by neutral molecules or atoms in a vacuum, with no ions, light or solvent", "equation": "(*O)₃Si(NH₂) + H₂O(g) → (*O)₃Si(OH) + NH₃(g)", "notation": "A star marks an atom that is bound to the rest of the solid, a dot a dangling bond, and (g) one molecule or atom in the gas.", "surface": "α-cristobalite SiO₂(101) with 4.9 single silanols per nm². On the reacting Si atom, NH₂ took the place of OH.", "molecules": ["H₂O, water"], "series": [{"series": "A molecule breaks one of a surface atom's bonds (the proton's relay: none; the surface: α-cristobalite SiO₂(101) with 4.9 single silanols per nm²; the site: 1; the bond: to NH₂; the atom's end groups: (NH₂); the atom's bonds to the solid: 3)", "what_changes": "the etchant", "here": "H₂O"}, {"series": "A molecule breaks one of a surface atom's bonds (the etchant: H₂O; the proton's relay: none; the surface: α-cristobalite SiO₂(101) with 4.9 single silanols per nm²; the site: 1; the atom's bonds to the solid: 3; the kind of bond: an end group's)", "what_changes": "the atom's end groups", "here": "(NH₂), bond to NH₂"}, {"series": "A molecule breaks one of a surface atom's bonds (the etchant: H₂O; the proton's relay: none; the atom's end groups: (NH₂); the atom's bonds to the solid: 3; the kind of bond: an end group's)", "what_changes": "the surface and its site", "here": "α-cristobalite SiO₂(101) with 4.9 single silanols per nm²; site 1; (*O)₃Si(NH₂); bond to NH₂"}], "method": {"slab": "The slab was cut from the bulk crystal, with two sheets of tetrahedra. Its lowest layers are held at the bulk's places, and their cut bonds are capped with H. Its top was annealed with the learned potential PET-MAD-S 1.6, and r²SCAN+rVV10 then chose among several forms. For this record DFT relaxed all but the 40 held atoms of the slab's 113 (Si₃₂NH₁₇O₆₃), in a periodic cell of 12.86 by 12.86 Å at 99° (1.63 nm²) that is 25 Å high. The cell's sides and the held atoms' places were set beforehand, with our DFT code, another plane-wave PAW code.", "dft": "Plane-wave PAW DFT in VASP 6.6.1, with a cutoff of 500 eV, the Γ point alone, Gaussian smearing of 0.01 eV and a dipole correction. Each gas is one molecule in a box, at the same cutoff. The PAW datasets are VASP's H_GW, N_GW_new, O_GW_new and Si, whose projectors are applied in real space on slabs. Structures were converged on r²SCAN+rVV10's own forces, to 0.03 eV/Å unless a doubt says otherwise, by our optimiser, in which a learned potential only chooses the next point. Each energy is then a single point from a fresh start, with its total moment held at a whole number. Where a closed shell on a slab had orbitals that polarise easily, or a narrow gap, a start with opposed moments was tried too, and a triplet if that won, if the gap was narrow or, in r²SCAN+rVV10, if one atom had filled and empty levels close together. A molecule with a small gap was tried at other total moments. Other methods began from r²SCAN+rVV10's moments, and on a slab kept an open shell's total. The lowest state is given, and that search can miss a lower one. The values in HSE06-D3(BJ), rev-vdW-DF2 and RPBE are such single points on r²SCAN+rVV10's structures, and not those methods' own minima or saddles. RPBE has no dispersion term, so can put a state that dispersion binds, as it does a large adsorbed molecule, far too high. Short launches in RPBE start each run, seed its spins, and print the charges of r²SCAN+rVV10's orbitals, which they then hold still. Their energies and forces, of which VASP can warn, aren't used. HSE06's exact exchange is on VASP's coarser grid (PRECFOCK = Fast), which by an estimate puts about 1% of such cases off by 0.02 to 0.05 eV, or over 10% of a small value.", "search": "Paths were searched with the potential PET-MAD (PET-MAD-S 1.6, learned from r²SCAN without spin), with D3(BJ) added. From 1 choice of reacting atoms it relaxed 167 poses with the bonds half made, tried to climb from 17 of them to saddles, and drove the bonds from 16 other starts, and found 31 paths, repeats included. 7 of the lowest paths were then tried in DFT. The record gives one that runs downhill from the gas if there is one, and otherwise the lowest, preferring those without side reactions. Each saddle has a negative curvature in DFT, and was followed down on both sides. A lower path, or another reaction altogether, may exist. Any barrier between the gas and the path's start wasn't searched for in DFT. Beside those counts, a second search from 29 new starts, with another learned potential, offered DFT two further paths. The lowest product was also sought by a second search, from new starts.", "clusters": "A value “on a cluster” is the slab's in HSE06-D3(BJ), plus the named method's less HSE06-D3(BJ)'s on H7NO4Si, which is cut from each structure around the reacting atoms, with H on its 3 cut bonds. A gas is its own cluster. Those runs are PySCF's, all-electron and scalar-relativistic (X2C), with density fitting and no counterpoise correction. The functionals are in x2c-TZVPPall with added diffuse functions, and the VV10 and rVV10 terms are evaluated on densities that were converged without them. CCSD(T) is on restricted Hartree–Fock orbitals in x2c-TZVPPall, with a frozen core, and without the empty natural orbitals that MP2 and HSE06 hardly fill. MP2 adds those orbitals and the step to x2c-QZVPPall with diffuse functions, without extrapolating. Whatever the cluster leaves out, such as most of a molecule's binding by dispersion, stays the hybrid's. As a test of the cut, the change from r²SCAN+rVV10 to HSE06-D3(BJ) in the barrier differs by 0.02 eV between cluster and slab, or 1% of that value. In six steps of deposition, ωB97M-V's values on a cluster lay a mean 0.07 eV (6%) from its values on the whole slab in our DFT code, mostly binding more, and 0.19 eV (25%) for one adsorption.", "zero_point_terms": "They are harmonic, from the vibrations of 10 atoms at and around the reacting bonds, with all the others held. DFT's are from central differences of 0.03 Å, which soften the turning of an X–H, so that a free H₂'s or HF's reads up to about 200i cm⁻¹. "}, "known_errors": ["Where 17 saddles from the same search were set against experiments, mostly for small molecules on silicon and metals, r²SCAN+rVV10's energy from the gas was off by 0.38 eV on average (70% of their mean size), and too low in 16. Against seven measured activation energies of eliminations from silanes, halodisilanes and germanes in the gas, r²SCAN+rVV10 with zero-point terms was off by 0.18 eV on average (8%), and missed our mark on the changes between like reactions (0.28 eV off, or about 100% of their mean size). On those molecules ωB97M-V (7%) and CCSD(T) (5%) met our marks. The highest step of one atom's removal didn't predict the measured activation energies of eight whole etches of Si and SiO₂, and missed our mark. Three of those, all by halogens or their atoms, had a stage for which no path to a stable product was found, and the other five were off by 0.8 eV on average (about 80%). These checks, and any counts of repeated searches, are from calculations in our DFT code, another code. The quickest 26 of 28 steps that were searched afresh in both codes had the same sort of outcome, though in one a search found only a part of the path. Their r²SCAN+rVV10 barriers and other energies differed by a mean 0.018 eV (under 2%), and by at most 0.05 eV but for two reaction energies (0.13 and 0.28 eV), whose searches probably found different products. The other 2 weren't compared.", "In a random 44 steps with a whole barrier, a harder search from another seed moved that by a mean 0.04 eV (3%), and lowered no highest saddle by over 0.05 eV, but in two it found only a barrier 0.3 or 0.5 eV (5 or 48%) higher. Of eight with a partial or stray path, it lowered one by 1.05 eV (75% of those barriers' mean). Of 11 with no barrier, it gave a saddle in one. ", "Energies are electronic ones, extrapolated to no smearing, with no zero-point, thermal or entropy terms and no spin–orbit coupling. They hold for this slab and coverage, and the slab's size wasn't varied for this case."], "reacting_bonds": {"mechanism_searched": "The reacting Si atom gains OH, and the N atom from which it parts gains H.", "site_and_mechanism": "directly", "bonds_to_form": ["Si81–O114", "N111–H115"], "bonds_to_break": ["O114–H115", "Si81–N111"]}, "outcome": "Two saddles were found on the path.", "values": [{"quantity": "barrier", "definition": "The energy of saddle 1 less that of the adsorbed complex. It's the path's largest rise from a minimum to a later saddle. The path itself starts 0.09 eV above the latter, and no barrier between those two was calculated.", "eV": {"r²SCAN+rVV10": 1.47, "CCSD(T) on a cluster": 1.65, "HSE06-D3(BJ)": 1.54, "rev-vdW-DF2": 1.4, "RPBE": 1.53, "ωB97M-V on a cluster": 1.56}, "agreement": "The slab's 3 methods with dispersion span 0.14 eV, or 10% of r²SCAN+rVV10's value.", "zero_point_term_to_add_eV": {"r²SCAN+rVV10": -0.11}}, {"quantity": "saddle's energy from the gas", "definition": "The energy of saddle 1 less that of the reactants apart. It's negative where the saddle lies below the gas's level.", "eV": {"r²SCAN+rVV10": 0.71, "CCSD(T) on a cluster": 0.97, "HSE06-D3(BJ)": 0.81, "rev-vdW-DF2": 0.7, "RPBE": 1.11, "ωB97M-V on a cluster": 0.87}, "agreement": "The slab's 3 methods with dispersion agree on the sign, and span 0.11 eV, or 15% of r²SCAN+rVV10's value. RPBE, without dispersion, has the same sign as r²SCAN+rVV10.", "zero_point_term_to_add_eV": {"r²SCAN+rVV10": 0.0}}, {"quantity": "reverse barrier", "definition": "The energy of saddle 1 less that of the path's end. It's the largest such rise on the way back from the path's end.", "eV": {"r²SCAN+rVV10": 1.32, "CCSD(T) on a cluster": 1.52, "HSE06-D3(BJ)": 1.37, "rev-vdW-DF2": 1.21, "RPBE": 1.49, "ωB97M-V on a cluster": 1.43}, "agreement": "The slab's 3 methods with dispersion span 0.16 eV, or 12% of r²SCAN+rVV10's value.", "zero_point_term_to_add_eV": {"r²SCAN+rVV10": -0.08}}, {"quantity": "adsorption energy", "definition": "The energy of the adsorbed complex less that of the reactants apart. It's negative where the gas binds, before it reacts. Only places near the reacting sites were searched.", "eV": {"r²SCAN+rVV10": -0.76, "CCSD(T) on a cluster": -0.68, "HSE06-D3(BJ)": -0.72, "rev-vdW-DF2": -0.7, "RPBE": -0.43, "ωB97M-V on a cluster": -0.69}, "agreement": "The slab's 3 methods with dispersion agree on the sign, and span 0.06 eV, or 8% of r²SCAN+rVV10's value. RPBE, without dispersion, has the same sign as r²SCAN+rVV10.", "zero_point_term_to_add_eV": {"r²SCAN+rVV10": 0.11}}, {"quantity": "reaction energy", "definition": "The energy of the products apart less that of the reactants apart. It's negative where the step releases energy. The surface after was relaxed from this path's end, and may not be in its lowest form.", "eV": {"r²SCAN+rVV10": -0.32, "CCSD(T) on a cluster": -0.31, "HSE06-D3(BJ)": -0.27, "rev-vdW-DF2": -0.24, "RPBE": -0.4, "ωB97M-V on a cluster": -0.29}, "agreement": "The slab's 3 methods with dispersion agree on the sign, and span 0.08 eV, or 25% of r²SCAN+rVV10's value. RPBE, without dispersion, has the same sign as r²SCAN+rVV10.", "zero_point_term_to_add_eV": {"r²SCAN+rVV10": 0.01}}, {"quantity": "reaction energy to the lowest product found", "definition": "The same equation's energy, to the lowest product of a separate search over sites and conformers, which a learned potential proposed and DFT relaxed. No path to that product was calculated. This case's series take this value. Its route or site: directly. In it Si81 is bonded to O85, O78, O57 and O114; O114 is bonded to H116 and Si81.", "eV": {"r²SCAN+rVV10": -0.41, "HSE06-D3(BJ)": -0.34, "rev-vdW-DF2": -0.35, "RPBE": -0.41}, "agreement": "The slab's 3 methods with dispersion agree on the sign, and span 0.07 eV, or 17% of r²SCAN+rVV10's value. RPBE, without dispersion, has the same sign as r²SCAN+rVV10."}, {"quantity": "reaction energy before anything leaves", "definition": "The energy of the path's end less that of the reactants apart.", "eV": {"r²SCAN+rVV10": -0.61, "CCSD(T) on a cluster": -0.55, "HSE06-D3(BJ)": -0.56, "rev-vdW-DF2": -0.51, "RPBE": -0.38, "ωB97M-V on a cluster": -0.56}, "agreement": "The slab's 3 methods with dispersion agree on the sign, and span 0.10 eV, or 16% of r²SCAN+rVV10's value. RPBE, without dispersion, has the same sign as r²SCAN+rVV10.", "zero_point_term_to_add_eV": {"r²SCAN+rVV10": 0.08}}, {"quantity": "desorption energy of what leaves", "definition": "The energy of the products apart less that of the path's end. It includes the surface's relaxation afterwards, and no barrier to it was searched for.", "eV": {"r²SCAN+rVV10": 0.3, "CCSD(T) on a cluster": 0.24, "HSE06-D3(BJ)": 0.29, "rev-vdW-DF2": 0.27, "RPBE": -0.02, "ωB97M-V on a cluster": 0.27}, "agreement": "The slab's 3 methods with dispersion agree on the sign, and span 0.03 eV, or 10% of r²SCAN+rVV10's value.", "zero_point_term_to_add_eV": {"r²SCAN+rVV10": -0.07}}], "rate_constants": {"about": "log₁₀ of rates in s⁻¹ over one saddle at one site, by harmonic transition-state theory. Each takes its method's energies, and r²SCAN+rVV10's quantum vibrations of the atoms that the zero-point terms cover, with those under 50 cm⁻¹ raised to that. The spread is that of the methods with dispersion. It isn't the whole error, since tunnelling, other paths, anharmonic motion and the other atoms' entropy are left out. None is given where a barrier is too low for the theory, or from a molecule that the method binds by under 3kT. They haven't been checked against measurements, and aren't rates of growth or etching.", "tables": [{"of": "From the gas over saddle 1. It's for a free site and an ideal gas at 1 Torr, and holds while adsorbed molecules mostly desorb again. None is given where they would mostly fill the site.", "rates": [{"celsius": 25, "log10_per_second": {"r²SCAN+rVV10": null, "CCSD(T) on a cluster": -13.5, "HSE06-D3(BJ)": null, "rev-vdW-DF2": -9.0, "RPBE": -15.8, "ωB97M-V on a cluster": -11.8}}, {"celsius": 250, "log10_per_second": {"r²SCAN+rVV10": -4.1, "CCSD(T) on a cluster": -6.6, "HSE06-D3(BJ)": -5.1, "rev-vdW-DF2": -4.0, "RPBE": -7.9, "ωB97M-V on a cluster": -5.6}, "spread_in_decades": 2.6}, {"celsius": 600, "log10_per_second": {"r²SCAN+rVV10": -1.3, "CCSD(T) on a cluster": -2.8, "HSE06-D3(BJ)": -1.9, "rev-vdW-DF2": -1.2, "RPBE": -3.5, "ωB97M-V on a cluster": -2.2}, "spread_in_decades": 1.6}]}, {"of": "From the adsorbed complex over saddle 1. The molecule can desorb instead, so this doesn't rank gases by how readily they react.", "rates": [{"celsius": 25, "log10_per_second": {"r²SCAN+rVV10": -9.8, "CCSD(T) on a cluster": -12.9, "HSE06-D3(BJ)": -10.9, "rev-vdW-DF2": -8.7, "RPBE": -10.9, "ωB97M-V on a cluster": -11.3}, "spread_in_decades": 4.2}, {"celsius": 250, "log10_per_second": {"r²SCAN+rVV10": 0.2, "CCSD(T) on a cluster": -1.6, "HSE06-D3(BJ)": -0.4, "rev-vdW-DF2": 0.8, "RPBE": -0.4, "ωB97M-V on a cluster": -0.7}, "spread_in_decades": 2.4}, {"celsius": 600, "log10_per_second": {"r²SCAN+rVV10": 5.5, "CCSD(T) on a cluster": 4.5, "HSE06-D3(BJ)": 5.2, "rev-vdW-DF2": 5.9, "RPBE": 5.2, "ωB97M-V on a cluster": 5.0}, "spread_in_decades": 1.4}]}, {"of": "Backwards from the path's end over saddle 1. The molecule can desorb instead, so this doesn't rank gases by how readily they react.", "rates": [{"celsius": 25, "log10_per_second": {"r²SCAN+rVV10": -8.7, "CCSD(T) on a cluster": -12.1, "HSE06-D3(BJ)": -9.5, "rev-vdW-DF2": -6.9, "RPBE": null, "ωB97M-V on a cluster": -10.5}, "spread_in_decades": 5.2}, {"celsius": 250, "log10_per_second": {"r²SCAN+rVV10": 0.2, "CCSD(T) on a cluster": -1.7, "HSE06-D3(BJ)": -0.2, "rev-vdW-DF2": 1.3, "RPBE": null, "ωB97M-V on a cluster": -0.8}, "spread_in_decades": 3.0}]}]}, "states": {"about": "All of these are r²SCAN+rVV10's, unless a key names another method. An atom's number is its place in the cell, and a bonded neighbour is any atom within about 1.3 times the sum of the covalent radii, which at a saddle can be a mere contact. Energies count from the surface before the step, with any arriving gas far away. An imaginary wavenumber is from DFT's curvature along a direction that the optimiser's model gave, so its size is roughly a lower limit. Stiff vibrations are the harmonic ones above 1300 cm⁻¹, of the atoms around the reacting bonds alone. A slab's gap and edges are those of the whole thin slab at its k-points, surface states and underside included, so they aren't the material's own. Where a molecule has no bound empty level, its LUMO is a state of its box. The dipole is the whole cell's, and is positive where its positive end is on top. Bader's charges are from VASP's smooth valence density, in basins that critic2 found, and in tests lay up to 0.23 e from those of our DFT code (about 6% of Si's, and 10% of H's). ", "in_order": [{"state": "the surface before the step", "is": "a minimum", "lengths_Å": {"Si81–N111": 1.71}, "stiff_vibrations_per_cm": [1583, 3484, 3585], "bonded_neighbours_Å": {"Si81": "O85 1.62, O57 1.62, O78 1.63, N111 1.71", "N111": "H113 1.01, H112 1.02, Si81 1.71"}, "bader_charges_e": {"Si81": 3.21, "N111": -1.68}, "gap_eV": {"r²SCAN+rVV10": 6.04, "HSE06-D3(BJ)": 6.96}, "band_edges_from_the_vacuum_eV": {"r²SCAN+rVV10": {"highest_filled": -7.45, "lowest_empty": -1.41}, "HSE06-D3(BJ)": {"highest_filled": -8.25, "lowest_empty": -1.28}}, "dipole_e_Å": 0.07}, {"state": "the arriving gas", "is": "a molecule of H₂O", "lengths_Å": {"O114–H115": 0.96}, "stiff_vibrations_per_cm": [1629, 3778, 3882], "bonded_neighbours_Å": {"O114": "H115 0.96, H116 0.96", "H115": "O114 0.96"}, "bader_charges_e": {"O114": -1.25, "H115": 0.62}, "homo_lumo_gap_eV": {"r²SCAN+rVV10": 7.19, "HSE06-D3(BJ)": 7.95}}, {"state": "the adsorbed complex", "is": "a minimum off the path, the lowest that was found with the gas whole, which may lie at another site", "energy_eV": -0.76, "lengths_Å": {"O114–H115": 1.0, "H115–N111": 1.78, "O114–H102": 1.75}, "stiff_vibrations_per_cm": [1587, 1663, 3042, 3461, 3555, 3823], "bonded_neighbours_Å": {"H102": "O98 0.98", "N111": "H112 1.01, H113 1.02, Si81 1.73", "O114": "H116 0.96, H115 1.00", "H115": "O114 1.00"}, "bader_charges_e": {"H102": 0.7, "N111": -1.66, "O114": -1.32, "H115": 0.66, "sum over the atoms from the gas": -0.01}, "gap_eV": {"r²SCAN+rVV10": 6.37, "HSE06-D3(BJ)": 7.23}, "dipole_e_Å": 0.34}, {"state": "the path's start", "is": "a minimum", "energy_eV": -0.67, "lengths_Å": {"Si81–O114": 3.66, "N111–H115": 1.92, "O114–H115": 0.99, "Si81–N111": 1.71}}, {"state": "saddle 1", "is": "a saddle", "energy_eV": 0.71, "lengths_Å": {"Si81–O114": 2.07, "N111–H115": 1.24, "O114–H115": 1.27, "Si81–N111": 1.82}, "angles_deg": {"H115–O114–Si81": 72, "N111–Si81–O114": 72, "O114–H115–N111": 133, "Si81–N111–H115": 82}, "imaginary_wavenumber_per_cm": 1045, "stiff_vibrations_per_cm": [1493, 1594, 1852, 3442, 3532, 3804], "bonded_neighbours_Å": {"Si81": "O78 1.62, O85 1.63, O57 1.69, O114 2.07, N111 1.82", "N111": "H112 1.02, H113 1.02, H115 1.24, Si81 1.82", "O114": "H116 0.96, Si81 2.07", "H115": "N111 1.24"}, "bader_charges_e": {"Si81": 3.22, "N111": -1.56, "O114": -1.35, "H115": 0.58}, "gap_eV": {"r²SCAN+rVV10": 5.69, "HSE06-D3(BJ)": 6.64}, "dipole_e_Å": 0.19}, {"state": "intermediate 1", "is": "a minimum", "energy_eV": -0.29, "lengths_Å": {"Si81–O114": 1.68, "N111–H115": 1.02, "O114–H115": 2.45, "Si81–N111": 1.99}}, {"state": "saddle 2", "is": "a saddle", "energy_eV": 0.0, "lengths_Å": {"Si81–O114": 1.64, "N111–H115": 1.01, "O114–H115": 2.53, "Si81–N111": 2.66}, "angles_deg": {"H115–O114–Si81": 91, "N111–Si81–O114": 64, "O114–H115–N111": 73, "Si81–N111–H115": 101}, "stiff_vibrations_per_cm": [1625, 1661, 3474, 3591, 3598, 3798], "bonded_neighbours_Å": {"Si81": "O57 1.63, O78 1.63, O114 1.64, O85 1.65", "N111": "H113 1.01, H112 1.01, H115 1.01", "O114": "H116 0.96, Si81 1.64", "H115": "N111 1.01"}, "bader_charges_e": {"Si81": 3.24, "N111": -1.26, "O114": -1.46, "H115": 0.42}, "gap_eV": {"r²SCAN+rVV10": 5.34, "HSE06-D3(BJ)": 6.22}, "dipole_e_Å": 0.1}, {"state": "the path's end", "is": "a minimum", "energy_eV": -0.61, "lengths_Å": {"Si81–O114": 1.61, "N111–H115": 1.01, "O114–H115": 3.03, "Si81–N111": 4.37}, "stiff_vibrations_per_cm": [1638, 1650, 3442, 3550, 3593, 3622], "bonded_neighbours_Å": {"Si81": "O114 1.61, O85 1.62, O78 1.63, O57 1.63", "N111": "H113 1.01, H115 1.01, H112 1.01", "O114": "H116 0.97, Si81 1.61", "H115": "N111 1.01"}, "bader_charges_e": {"Si81": 3.24, "N111": -1.28, "O114": -1.52, "H115": 0.44}, "gap_eV": {"r²SCAN+rVV10": 4.6, "HSE06-D3(BJ)": 5.51}, "dipole_e_Å": -0.07}, {"state": "the surface after the step", "is": "a minimum", "lengths_Å": {"Si81–O114": 1.61}, "stiff_vibrations_per_cm": [3814], "bonded_neighbours_Å": {"Si81": "O114 1.61, O85 1.61, O78 1.63, O57 1.63", "O114": "H116 0.96, Si81 1.61"}, "bader_charges_e": {"Si81": 3.24, "O114": -1.47}, "gap_eV": {"r²SCAN+rVV10": 6.53, "HSE06-D3(BJ)": 7.56}, "band_edges_from_the_vacuum_eV": {"r²SCAN+rVV10": {"highest_filled": -8.06, "lowest_empty": -1.52}, "HSE06-D3(BJ)": {"highest_filled": -8.99, "lowest_empty": -1.43}}, "dipole_e_Å": 0.02}, {"state": "the leaving gas", "is": "a molecule of NH₃", "lengths_Å": {"N111–H115": 1.01}, "stiff_vibrations_per_cm": [1662, 1662, 3443, 3565, 3565], "bonded_neighbours_Å": {"N111": "H115 1.01, H112 1.01, H113 1.01", "H115": "N111 1.01"}, "bader_charges_e": {"N111": -1.2, "H115": 0.39}, "homo_lumo_gap_eV": {"r²SCAN+rVV10": 6.21, "HSE06-D3(BJ)": 6.76}}]}, "structures": {"about": "Positions in Å of the reacting groups and the atoms that hold them, with the vacuum along +z. The minima and saddles are r²SCAN+rVV10's. The slab is periodic in its plane, so two bonded atoms may be printed a cell apart.", "the path's start": "O57 5.25 11.17 11.66; O78 3.68 13.12 12.39; Si81 5.04 12.33 12.79; O85 6.31 13.33 12.84; N111 4.78 11.78 14.39; H112 5.60 11.49 14.91; H113 4.06 11.07 14.50; O114 3.23 13.95 15.52; H115 3.79 13.22 15.16; H116 3.83 14.70 15.63", "saddle 1": "O57 5.28 11.29 11.69; O78 3.59 13.03 12.40; Si81 4.97 12.39 12.94; O85 6.34 13.28 12.87; N111 4.75 11.18 14.28; H112 5.48 10.48 14.40; H113 3.87 10.69 14.21; O114 4.51 13.43 14.66; H115 4.66 12.21 14.96; H116 5.23 14.00 14.96", "saddle 2": "O57 5.39 11.19 11.84; O78 3.72 13.05 12.53; Si81 5.12 12.34 12.97; O85 6.29 13.48 12.77; N111 3.70 10.43 14.17; H112 4.50 10.08 14.68; H113 3.15 9.62 13.92; O114 5.36 12.15 14.59; H115 3.14 10.97 14.82; H116 6.07 12.75 14.86", "the path's end": "O57 5.26 11.14 11.67; O78 3.70 13.07 12.43; Si81 5.07 12.27 12.83; O85 6.31 13.31 12.83; N111 3.18 9.62 15.74; H112 3.78 9.08 15.13; H113 3.72 10.17 16.40; O114 5.00 11.68 14.31; H115 2.52 10.19 15.23; H116 4.34 11.01 14.58"}, "run_times": ["relaxations with the learned potential PET-MAD and D3(BJ) (113 atoms): 50 s on 8 vCPUs (Intel Xeon).", "search for the step's paths with the learned potential PET-MAD and D3(BJ) (116 atoms): 5,704 s on 16 vCPUs (AMD EPYC).", "starts for a second search with the learned potential PET-MAD and D3(BJ) (116 atoms): 245 s on 8 vCPUs (Intel Xeon).", "searches for saddles and their ends with a learned potential, and not DFT (116 atoms): 82 s on one shared H100.", "single points on a second search's paths with the learned potential PET-MAD and D3(BJ) (116 atoms): 196 s on 4 vCPUs (AMD EPYC).", "search for the lowest product with the learned potential PET-MAD and D3(BJ) (116 atoms): 369 s on 16 vCPUs (Intel Xeon).", "first guesses at the step's saddles with the learned potential PET-MAD and D3(BJ) (116 atoms): 389 s on 16 vCPUs (AMD EPYC).", "relaxations with a learned potential, and not DFT (112 atoms): 19 s on one shared H100.", "checks of the proposed structures with the learned potential PET-MAD and D3(BJ) (116 atoms): 49 s on 8 vCPUs (AMD EPYC).", "single points of a molecule or a capped cluster in HSE06-D3(BJ), ωB97M-V, r²SCAN+rVV10, in a triple-zeta basis, in PySCF, 8 runs (3 to 13 atoms): 12 to 96 s each on 8 vCPUs (AMD EPYC, Intel Xeon).", "CCSD(T) of a molecule or a capped cluster in a triple-zeta basis, with MP2 in a quadruple-zeta one, in PySCF, 8 runs (3 to 13 atoms): 6 to 153 s each on 8 vCPUs (AMD EPYC, Intel Xeon)."]}